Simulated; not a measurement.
{"formula": "Rb3Nb(O2)4", "space_group": "I-42m", "property": "Seebeck coefficient against doping and temperature", "of": {"carriers": "holes"}, "method": {"name": "Boltzmann equation at a constant relaxation time, on r²SCAN's bands with spin–orbit coupling", "program": "The DFT code and BoltzTraP2 26.3.1", "known_error": "In our only tests with gaps over 1 eV in r²SCAN, on three oxides and TiCoSb, whose gaps reach 2.2 eV, it fell short of all 14 measured coefficients, typically by a third."}, "notes": ["BoltzTraP2 interpolated the bands from 30 k-points that symmetry leaves distinct, and misses further points near the edges by about 1 meV.", "Each mass is that of one parabolic band with as many holes and the same conductivity or Seebeck coefficient.", "While one sign of carrier conducts, the coefficient depends on how the relaxation time changes with energy, and not on its length. The second set of values has scattering in proportion to the density of states, which in doped crystals missed measurements by more, nearly always falling short, and sometimes had the wrong sign.", "Doping only moves the Fermi level in the static crystal's bands, which is crude at 10²¹ per cm³. Phonon drag and polarons are left out, and whether the crystal can be so doped or so heated isn't calculated.", "The remaining notes are on the crystal's structure and ground state.", "In a wide-gap oxide of Ti, V, Nb, Ta, Mo or W, the gap in r²SCAN is typically 0 to 15% below the measured edge of absorption, by our tests."], "caution": "Some of these results are doubtful; see the notes after them.", "values": {"net_doping_per_cm3": [1e+18, 1e+19, 1e+20, 1e+21], "seebeck_coefficient_microvolt_per_K": {"300 K": [747, 548, 350, 153], "600 K": [798, 600, 401, 202], "900 K": [829, 630, 432, 232]}, "seebeck_coefficient_with_scattering_by_density_of_states_microvolt_per_K": {"300 K": [713, 515, 318, 125], "600 K": [775, 577, 378, 179], "900 K": [811, 612, 414, 214]}, "seebeck_coefficient_by_axis_microvolt_per_K": {"a": {"300 K": [748, 549, 351, 153], "600 K": [797, 598, 400, 200], "900 K": [826, 628, 429, 229]}, "c": {"300 K": [719, 521, 325, 151], "600 K": [850, 651, 454, 266], "900 K": [895, 697, 499, 303]}}, "conductivity_over_relaxation_time_1e18_per_ohm_m_s": {"300 K": [0.0041, 0.041, 0.41, 3.7], "600 K": [0.0023, 0.023, 0.23, 2.1], "900 K": [0.0015, 0.015, 0.14, 1.3]}, "conductivity_over_relaxation_time_by_axis_1e18_per_ohm_m_s": {"a": {"300 K": [0.006, 0.06, 0.6, 5.4], "600 K": [0.0034, 0.034, 0.34, 3.0], "900 K": [0.0021, 0.021, 0.21, 1.9]}, "c": {"300 K": [0.00034, 0.0034, 0.033, 0.25], "600 K": [0.00022, 0.0022, 0.021, 0.2], "900 K": [0.00018, 0.0018, 0.018, 0.17]}}, "fermi_level_below_the_valence_band_top_eV": {"300 K": [-0.17, -0.11, -0.05, 0.02], "600 K": [-0.4, -0.28, -0.16, -0.04], "900 K": [-0.65, -0.47, -0.29, -0.11]}, "conductivity_mass_in_electron_masses": {"300 K": [6.8, 6.8, 6.9, 7.7], "600 K": [12, 12, 12, 13], "900 K": [19, 19, 20, 21]}, "seebeck_mass_in_electron_masses": {"300 K": [7.1, 7.1, 7.0, 6.3], "600 K": [5.3, 5.3, 5.3, 4.9], "900 K": [4.5, 4.5, 4.4, 4.2]}, "highest_power_factor_over_relaxation_time_1e10_W_per_m_K2_s": {"300 K": 9.0, "600 K": 8.5, "900 K": 7.2}, "doping_at_that_power_factor_per_cm3": {"300 K": 7e+20, "600 K": 1e+21, "900 K": 1e+21}, "seebeck_coefficient_at_that_power_factor_microvolt_per_K": {"300 K": 186, "600 K": 202, "900 K": 232}, "gap_of_these_bands_eV": 3.33}, "structure": {"cell": {"a": 7.1, "c": 7.961}, "sites": [["Rb", "2a", 0, 0, 0], ["Rb", "4d", 0, 0.5, 0.25], ["Nb", "2b", 0, 0, 0.5], ["O", "8i", 0.1353, 0.1353, 0.3149], ["O", "8i", 0.2045, 0.2045, 0.4795]], "relaxed_in": "r²SCAN", "starting_structure": "a calculated one from the Materials Project"}, "ground_state": {"method": "r²SCAN", "program": "dft", "energy_above_hull_meV_per_atom": 79, "magnetic_order": "none"}, "notes_on_the_results": {"notes": ["The holes are so heavy that they may hop rather than move in bands, which the calculation assumes.", "The bands have a gap of 3.33 eV, against a gap of 3.33 eV without spin–orbit coupling.", "Within 0.3 eV of their top, the valence bands have maxima at the zone-boundary point k = (0.5, 0.5, 0) (2 valleys), at the zone-boundary point k = (0.5, 0.5, 0.5) (one valley, in one spin–orbit branch, 0.15 eV lower), at Γ (one valley, 0.24 eV lower) and at a point near k = (0, 0, 0.47) (2 valleys, 0.28 eV lower). Here k is in the reciprocal axes of the conventional cell. Valleys with a barrier of under 15 meV between them count as one. Where the coupling parts the spins, a valley that is named for a point may lie beside it.", "The values without an axis are for grains of all orientations side by side. It can conduct under 5% as well along c as it does at best, so the coefficient there is of little use.", "The highest power factor is sought among the dopings of 10¹⁷ to 10²¹ per cm³ that give the coefficient the carriers' own sign, and leave the Fermi level within 0.5 eV of the gap. At 600 and 900 K it is still rising at one of those limits."]}, "run_times": {"this_property": ["r²SCAN+SOC single point with band energies, 2 runs (12 atoms, 75 k-points): 14 s (bands at 27 k-points) and 20 s (bands at 43 k-points) on 16 vCPUs (Intel Xeon).", "BoltzTraP2, band interpolation and Boltzmann transport (12 atoms, 14 bands, 30 irreducible k-points): 7 s on 4 vCPUs (Intel Xeon).", "BoltzTraP2, band interpolation and search for valleys (12 atoms, 14 bands, 30 irreducible k-points): 3 s on 4 vCPUs (Intel Xeon).", "Together these used 9.7 vCPU-minutes."]}}